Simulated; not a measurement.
{"formula": "La2SiO4Se", "space_group": "Pbcm", "property": "point defect", "of": {"defect": "Se vacancy"}, "method": {"name": "DD-RSH-CAM supercell at one k-point, with the atoms held where r²SCAN left them after a search in PBEsol, and corrected for its size", "program": "VASP 6.6.1, with our DFT code for the band gap and the permittivities, and pydefect 0.10.1 for the correction", "known_error": "Seven anion vacancies' levels were 0.2 eV from measured ones on average."}, "notes": ["Charges from +2 to 0 were calculated, in a supercell of 64 atoms whose images lie 9.7 Å apart. There, at one mean-value k-point, away from Γ, VASP relaxed six defect structures with PBEsol, and then, with r²SCAN, the best at each charge that the defect held. A relaxation stops, often at its first step in the second functional, once it is predicted to gain under 4 meV more in the first or 8 meV in the second, and that gain is counted. One that runs out of steps may have up to 50 meV left. The size correction (after Kumagai and Oba) uses a static permittivity of 16 to 32 by axis.", "In our tests on nine oxides of Zn, Cd or main-group metals, DD-RSH-CAM's gap was always wider than the measured one, by 0.7 eV on average. So this gap may be too wide, and levels may lie nearer one edge or both than is given.", "The remaining notes are on the crystal's structure and ground state.", "The gap in r²SCAN is typically 20 to 30% too narrow, by our tests."], "caution": "Some of these results are doubtful; see the notes after them.", "structure": {"cell": {"a": 6.303, "b": 7.346, "c": 11.221}, "sites": [["La", "4c", 0.1067, 0.25, 0], ["La", "4d", 0.3754, 0.5381, 0.25], ["Si", "4c", 0.6114, 0.25, 0], ["O", "8e", 0.2341, 0.5789, 0.0325], ["O", "8e", 0.4529, 0.2313, 0.6154], ["Se", "4d", 0.0803, 0.8989, 0.25]], "relaxed_in": "r²SCAN", "starting_structure": "a calculated one from the Materials Project"}, "values": {"host_band_gap_eV": 4.41, "stable_charges": [2, 1, 0], "further_charges_may_be_stable": true, "transition_levels": [{"charges": "+2/+1", "above_valence_band_eV": 2.35, "below_conduction_band_eV": 2.06}, {"charges": "+1/0", "above_valence_band_eV": 3.0, "below_conduction_band_eV": 1.41}]}, "ground_state": {"method": "r²SCAN", "program": "our DFT code", "energy_above_hull_meV_per_atom": 0, "magnetic_order": "none"}, "notes_on_the_results": {"notes": ["VASP then ran DD-RSH-CAM on three of the defect's structures and on the perfect cell, with the atoms held. Those are the states that were stable in r²SCAN or might become so, and the hybrid hasn't tested any other charge. The valence-band top is the perfect cell's highest level, moved by r²SCAN's step from its k-point to the true top, and the gap of 4.4 eV is DD-RSH-CAM's by our DFT code. DD-RSH-CAM's share of exact exchange falls from 100% at short range to 21% at long range, which is the inverse of the crystal's electronic permittivity, and is half way between at 0.4 Å.", "As the Fermi level rises through the gap, the defect's charge goes from +2 to +1, then 0. (+2/+1) lies 2.35 eV above the valence-band top and 2.06 eV below the conduction-band bottom. (+1/0) lies 3.00 eV above the valence-band top and 1.41 eV below the conduction-band bottom. No negative state was found to be stable in the gap.", "Counting from the valence-band top, the study from r²SCAN's energies, in HSE06's gap of 3.8 eV, has (+2/+1) at 1.88 eV; (+1/0) at 2.54 eV. That puts (+2/+1) 1.87 eV and (+1/0) 1.21 eV below HSE06's conduction-band bottom.", "At a charge of +2, its 5 nearest La (at first 3.05 to 3.58 Å away) move about 0.2 Å outwards, its 8 nearest O (at first 3.32 to 3.52 Å away) move about 0.1 Å inwards, and its 2 nearest Si (at first 3.58 Å away) move about 0.05 Å inwards. At a charge of +1, with one unpaired electron and 61% of the atoms' spin on three La, its 5 nearest La (at first 3.05 to 3.58 Å away) move about 0.1 Å outwards, its 8 nearest O (at first 3.32 to 3.52 Å away) move about 0.05 Å inwards, and its 2 nearest Si (at first 3.58 Å away) move about 0.05 Å inwards. At a charge of 0, its 5 nearest La (at first 3.05 to 3.58 Å away) move by under 0.05 Å on average, its 8 nearest O (at first 3.32 to 3.52 Å away) move about 0.05 Å inwards, and its 2 nearest Si (at first 3.58 Å away) move about 0.05 Å inwards.", "Much of the conduction-band bottom lies on La, whose 4f levels r²SCAN misplaces, so the defect's levels are less sure than usual. No run was made at a negative charge, since the search stops where PBEsol shows no level of the defect's own for more electrons, so such a state isn't ruled out."]}, "run_times": {"this_property": ["Our DFT code, r²SCAN DFPT permittivity and Born charges with their ground state (32 atoms, 36 k-points, further k-points of its own for the field's response): 73 s on 16 vCPUs (AMD EPYC).", "Our DFT code, RPA@r²SCAN dielectric matrix at one q-point with its ground state (32 atoms, 2 k-points, 2,167 empty bands, 100 eV screening cutoff): 3.6 min on 16 vCPUs (Intel Xeon).", "Our DFT code, DD-RSH-CAM single point (32 atoms, 16 k-points): 5.7 min on 16 vCPUs (Intel Xeon).", "Our DFT code, r²SCAN single point (32 atoms, 16 k-points): 63 s on 4 vCPUs (AMD EPYC 7R43).", "Our DFT code, HSE06 single point (32 atoms, 16 k-points): 3.7 min on 16 vCPUs (Intel Xeon).", "Our DFT code, r²SCAN single point with band energies (32 atoms, 54 k-points, bands at 4 k-points): 17 s on 16 vCPUs (Intel Xeon).", "Our DFT code, r²SCAN DFPT Γ-point phonons, permittivity and Born charges with their ground state (32 atoms, 36 k-points, further k-points of its own for the field's response): 3.6 min on 16 vCPUs (AMD EPYC).", "pydefect, finite-size charge corrections, 8 runs: 2 to 3 s each on 4 vCPUs (AMD EPYC), summing to 18 s.", "Its runs, timed or not, include those on the perfect crystal, and the semilocal search for the defect's structures."]}}